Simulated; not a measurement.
{"formula": "TaMo2Fe9", "space_group": "R-3m", "property": "magnetic ground state among collinear orders", "method": {"name": "r²SCAN", "program": "dft", "known_error": "On metals of V to Ni other than oxides and halides in our tests, it told rightly whether a magnet has a net moment or is an antiferromagnet in 82 of 96, made strong magnets' net moments 14% too large on average, and gave moments to 13 of 22 that have no magnetic order. Its competing phases and elements may have used any of our builds. Put on one zero, their energies agreed within 0.13 meV per atom in nine of ten, but about one magnetic run in fifty ended in another state."}, "notes": ["The moments are spins alone, and a site's is that within a sphere whose radius is about 0.4 of its atom's shortest bond.", "A label such as Fe1 counts that element's sites, in the structure's order.", "The values with spin–orbit coupling rest on a further run, with no atom moved and the spins started along c. All the others leave it out.", "The polarisation is averaged over about 0.1 eV.", "Moments that are too large can reverse the polarisation's sign, as they do in iron.", "r²SCAN puts the magnetic metals Cr, Fe and Co too low in energy beside many of their compounds, so one that has been made can seem unstable, most of all where that element is among its competing phases.", "In our tests r²SCAN made most magnetic metals' net moments too large, a few by over half. A weak moment can be several times too large, and even a large one may not be real."], "caution": "Some of these results are doubtful; see the notes after them.", "values": {"magnetic_order": "ferrimagnetic", "kind_of_order_is_decided_in_this_method": true, "net_moment_μB_per_formula_unit": 21.17, "magnetisation_T": 1.58, "site_moments_μB": {"Ta": -0.52, "Mo": -0.05, "Fe1": 2.49, "Fe2": 2.55, "Fe3": 2.59}, "spin_polarisation_at_fermi_level_percent": 15, "with_spin_orbit": {"sizes_of_spin_moments_μB": {"Ta": 0.51, "Fe": {"from": 2.48, "to": 2.59}}, "net_spin_moment_μB_per_formula_unit": 21.19}, "without_it_on_the_same_k_points": {"sizes_of_spin_moments_μB": {"Ta": 0.52, "Fe": {"from": 2.49, "to": 2.59}}, "net_spin_moment_μB_per_formula_unit": 21.24}, "list_of_orders": [{"order": "parallel spins on Fe1, Fe2 and Fe3 with Ta opposed", "energy_meV_per_magnetic_atom": 0}, {"order": "spins opposed in half of the Fe1–Fe3 pairs at 2.38 Å, none of the Fe2–Fe3 pairs at 2.42 Å, none at 2.45 Å and half of the Fe1–Fe2 pairs at 3.94 Å", "energy_meV_per_magnetic_atom": 10.8}, {"order": "spins opposed in none of the Fe1–Fe3 pairs at 2.38 Å, none of the Fe2–Fe3 pairs at 2.42 Å, all at 2.45 Å and all of the Fe1–Fe2 pairs at 3.94 Å", "energy_meV_per_magnetic_atom": 96}, {"order": "spins opposed in all of the Fe1–Fe3 pairs at 2.38 Å, all of the Fe2–Fe3 pairs at 2.42 Å, none at 2.45 Å and all of the Fe1–Fe2 pairs at 3.94 Å", "energy_meV_per_magnetic_atom": 202}]}, "structure": {"cell": {"a": 4.784, "c": 23.559}, "sites": [["Ta", "3a", 0, 0, 0], ["Mo", "6c", 0, 0, 0.1471], ["Fe", "3b", 0, 0, 0.5], ["Fe", "6c", 0, 0, 0.3328], ["Fe", "18h", 0.1655, 0.8345, 0.2485]], "relaxed_in": "r²SCAN", "starting_structure": "a calculated one from the Alexandria database"}, "ground_state": {"method": "r²SCAN", "program": "dft", "energy_above_hull_meV_per_atom": 212}, "notes_on_the_results": {"notes": ["By their coarse meshes of k-points, the list's energies can be several meV off.", "This is the lowest state found from 16 collinear starts. The list's distances and energies, per Fe, are from rougher runs with fewer k-points, on the structure relaxed from parallel spins. With the two compared states relaxed and with the full k-points, the best other state whose large spins aren't parallel lies 7.2 meV per Fe higher. The list leaves out further states, from +101 up."]}}